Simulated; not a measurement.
{"formula": "ScAu2Zn3", "space_group": "P6/mmm", "property": "electric field gradients and quadrupole couplings", "method": {"name": "r²SCAN", "program": "dft", "known_error": "These runs use's own PAW data, which differ from the ground state's."}, "notes": ["The gradients are for atoms at rest. Vzz is the tensor's principal value of largest size. A coupling is the size of eQVzz/h, for the isotope's tabulated quadrupole moment Q (Stone, IAEA, INDC(NDS)-0833, 2021).", "Spin–orbit coupling is left out, which can move the gradients at and beside Au. In our tests it moved some heavy elements' by next to nothing, and Bi's in Bi₂Se₃ by over half."], "caution": "Some of these results are doubtful; see the notes after them.", "structure": {"cell": {"a": 5.126, "c": 4.457}, "sites": [["Sc", "1a", 0, 0, 0], ["Au", "2c", "1/3", "2/3", 0], ["Zn", "3g", 0.5, 0, 0.5]], "relaxed_in": "r²SCAN", "starting_structure": "a calculated one from the Alexandria database"}, "values": {"sites": {"Sc": {"Vzz_1e21_V_per_m2": 4.07, "asymmetry": 0.0, "isotope": "45Sc", "quadrupole_coupling_size_MHz": 21.6, "highest_NQR_line_MHz": 4.64}, "Au": {"Vzz_1e21_V_per_m2": -5.0, "asymmetry": 0.0, "Vzz_axis": "along c", "isotope": "197Au", "quadrupole_coupling_size_MHz": 66.2, "highest_NQR_line_MHz": 33.1}, "Zn": {"Vzz_1e21_V_per_m2": 5.09, "asymmetry": 0.55, "isotope": "67Zn", "quadrupole_coupling_size_MHz": 15.0, "highest_NQR_line_MHz": 4.28}}}, "ground_state": {"method": "r²SCAN", "program": "dft", "energy_above_hull_meV_per_atom": 25, "magnetic_order": "none"}, "notes_on_the_results": {"notes": ["By Löwdin's projections in the DFT code, Au's d orbitals hold 9.69 electrons, and dxy + dx²−y² − (dxz + dyz)/2 − dz² is −0.01, with z along the axis of Vzz. These counts move charge from anions to cations, so they compare only between sites with like neighbours, and to about 0.03 electron. A positive imbalance makes Vzz more positive, but uneven p orbitals, which aren't counted, often outweigh it.", "The gradient at Au is less sure than the known error says. Those of linear gold(I) were 11 to 38% too small, and those of square-planar gold(III) up to 1.9 mm/s off, most of all where the measured one is near zero.", "At Sc and Zn, a coarser mesh of k-points may change the gradient by up to a quarter, or by 0.04 × 10²¹ V/m² where it is small."]}, "run_times": {"this_property": ["r²SCAN single point with electric field gradients (6 atoms, 4,608 k-points): 29 s on 4 vCPUs (Intel Xeon).", "r²SCAN single point with electric field gradients on a coarser k-mesh as a check (6 atoms, 2,058 k-points): 22 s on 4 vCPUs (Intel Xeon).", "r²SCAN single point (6 atoms, 1,100 k-points): 10 s on 4 vCPUs (AMD EPYC).", "Together these used 4.1 vCPU-minutes."]}}